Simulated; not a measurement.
{"material": "Hf0.5Zr0.5O2 with Se on 3.12% of the anion sites, stress-free", "wanted": "its permittivity, stiffness and piezoelectric constants", "series": ["Hf0.5Zr0.5O2 with n Se on anion sites, in a cell of 32 formula units, stress-free: the number n changes", "Fluorite oxides with 2 Se on anion sites, in a cell of 32 formula units, stress-free: the host changes"], "method": "Plane-wave PAW DFT in our DFT code, at 0 K, in a neutral periodic cell of 32 formula units, Hf16Zr16O62Se2, with a smooth cutoff centred at 570 eV (510 in HSE06). Structures were searched with the learned potential PET-MAD, and relaxed on the forces of r²SCAN+rVV10. The cations are in one fixed quasi-random arrangement. Vacancies and guest anions are on the lowest sites that a search of each stress-free phase found. The search for the tetragonal phase leans against forms in which Hf and Zr lose their eighth bond, so such a form can lie lower. The cell's edges are relaxed and its angles held, but for the monoclinic one. Values in r²SCAN, PBEsol, LDA and HSE06 are each relaxed again in that functional, on its own lattice. Gaps are between the last filled and the first empty level on four k-points that include Γ, after a search for lower electronic states. Optical permittivities and Born charges are by perturbation theory, on k-points that our DFT code refines. The ions' harmonic response, the stiffness and the Berry phases are by finite differences on the k-point (¼, ¼, ¼), and in HSE06 on those four points.", "definitions": "Permittivities are relative and at fixed strain, stiffnesses are at fixed field, and piezoelectric constants are the proper ones. All are those of one domain, with no part from moving walls, hopping defects or a change of phase. Axes 1, 2 and 3 are x, y and z, which lie along or near each cell's a, b and c. In the polar phase a is the long axis, and c points along the polarisation as counted from the fluorite structure. The tetragonal phase has a cell like the fluorite's, and its fourfold axis is that of its largest shift, which is usually a. d33f is along c, with the plane across it clamped. A mean is a third of the trace. The effective polar frequency is that at which one vibration with all the Born charges' strength would give the ions' part of the permittivity. The shifts are means along axis 3, for a field or a strain along it, and linearity is tested only there. Coordinations are Hoppe's effective ones.", "known_errors": ["Mean errors of r²SCAN+rVV10 against measurements at room temperature, with marks that were set beforehand: monoclinic and polar fluorites' static permittivity, 17% on 4 values (mark 25%); bulk yttria-stabilised zirconia's static permittivity, 21% on 4 values (mark 20%) and 44% on 1 change with doping, which misses; doped tetragonal and cubic films' static permittivity, 41% on 6 values (mark 25%), which misses; yttria-stabilised zirconia's optical permittivity, 9% on 1 value (mark 10%).", "For HfO2 and its alloys alone, the sizes were off by these amounts: static permittivity −31 to +145% (8 values).", "For ZrO2 and its alloys alone, the sizes were off by these amounts: static permittivity −11 to +27% (6 values); optical permittivity +9% (1 value).", "Laboratories differ by up to about half on these permittivities. Stiffnesses, piezoelectric constants, strained films and uncompensated vacancies weren't checked against measurements.", "Against denser k-meshes, in one or two doped cells, the semilocal permittivities, stiffnesses and e33 moved by 0.2% at most, and the shears' e by under 2%, but the one k-point splits tetragonal HfO2's two equal principal values by up to 6%.", "In 16 polar cells VASP, along our DFT code's patterns of shifts, differed on average by 2.9% in the ions' part of ε33, 3.7% in e33 and 0.6% in C33.", "In 3 doped hafnias, the standard deviation between two or three quasi-random arrangements was 0 to 2% in the monoclinic phase's mean static permittivity, 1 to 5% in the polar one's, 18 to 39% in the tetragonal one's and 7 to 43% in e33.", "In 5 doped zirconias, the standard deviation between two or three quasi-random arrangements was 0 to 1% in the monoclinic phase's mean static permittivity, 1 to 10% in the polar one's, 2 to 7% in the tetragonal one's and 3 to 32% in e33."], "doubts": ["Some of these results are doubtful; see the notes after them."], "phases": {"polar orthorhombic (Pca2₁)": {"mean_static_permittivity": {"r²SCAN+rVV10": 25.2, "r²SCAN": 26.1, "PBEsol": 26.7, "LDA": 25.0, "HSE06": 25.1}, "static_permittivity_11_22_33": {"r²SCAN+rVV10": [21.9, 25.7, 28.0], "r²SCAN": [22.6, 26.8, 28.9], "PBEsol": [23.2, 27.7, 29.3], "LDA": [21.8, 25.9, 27.3], "HSE06": [21.6, 25.6, 28.0]}, "mean_optical_permittivity": {"r²SCAN+rVV10": 5.21, "r²SCAN": 5.18, "PBEsol": 5.7, "LDA": 5.71, "HSE06": 4.83}, "e33_C_per_m2": {"r²SCAN+rVV10": -1.67, "r²SCAN": -1.52, "PBEsol": -1.62, "LDA": -1.83, "HSE06": -1.48}, "e31_C_per_m2": {"r²SCAN+rVV10": -1.34, "r²SCAN": -1.6, "PBEsol": -1.2, "LDA": -0.93, "HSE06": -1.68}, "e32_C_per_m2": {"r²SCAN+rVV10": -1.95, "r²SCAN": -2.02, "PBEsol": -1.98, "LDA": -1.88, "HSE06": -1.98}, "e15_C_per_m2": {"r²SCAN+rVV10": -0.25, "r²SCAN": -0.3, "PBEsol": -0.25, "LDA": -0.19, "HSE06": -0.33}, "e24_C_per_m2": {"r²SCAN+rVV10": 0.55, "r²SCAN": 0.55, "PBEsol": 0.57, "LDA": 0.56, "HSE06": 0.52}, "d33_pm_per_V": {"r²SCAN+rVV10": -3.3, "r²SCAN": -2.5, "PBEsol": -3.4, "LDA": -4.4, "HSE06": -2.2}, "d31_pm_per_V": {"r²SCAN+rVV10": -0.6, "r²SCAN": -1.8, "PBEsol": 0.5, "LDA": 1.8, "HSE06": -2.3}, "d32_pm_per_V": {"r²SCAN+rVV10": -4.4, "r²SCAN": -4.5, "PBEsol": -5.7, "LDA": -5.2, "HSE06": -4.3}, "d15_pm_per_V": {"r²SCAN+rVV10": -2.8, "r²SCAN": -3.6, "PBEsol": -3.1, "LDA": -2.2, "HSE06": -4.0}, "d24_pm_per_V": {"r²SCAN+rVV10": 8.9, "r²SCAN": 9.4, "PBEsol": 11.4, "LDA": 10.1, "HSE06": 8.8}, "d33f_pm_per_V": {"r²SCAN+rVV10": -5.07, "r²SCAN": -4.64, "PBEsol": -5.3, "LDA": -5.71, "HSE06": -4.33}, "C11_C22_C33_GPa": {"r²SCAN+rVV10": [371, 348, 340], "r²SCAN": [352, 345, 342], "PBEsol": [352, 331, 328], "LDA": [382, 347, 338], "HSE06": [345, 355, 353]}, "C23_C13_C12_GPa": {"r²SCAN+rVV10": [125, 111, 166], "r²SCAN": [122, 103, 153], "PBEsol": [122, 111, 165], "LDA": [131, 126, 187], "HSE06": [122, 98, 149]}, "C44_C55_C66_GPa": {"r²SCAN+rVV10": [63, 90, 127], "r²SCAN": [60, 84, 122], "PBEsol": [52, 84, 120], "LDA": [58, 93, 130], "HSE06": [60, 82, 122]}, "Hill_bulk_and_shear_moduli_GPa": {"r²SCAN+rVV10": [206, 96], "r²SCAN": [199, 94], "PBEsol": [200, 87], "LDA": [216, 93], "HSE06": [199, 94]}, "gap_eV": {"r²SCAN+rVV10": 2.54, "r²SCAN": 2.56, "PBEsol": 2.11, "LDA": 2.04, "HSE06": 3.33}, "lattice_constants_A": {"r²SCAN+rVV10": [5.289, 5.087, 5.087], "r²SCAN": [5.303, 5.1, 5.104], "PBEsol": [5.278, 5.082, 5.079], "LDA": [5.235, 5.043, 5.032], "HSE06": [5.292, 5.097, 5.099]}, "what_explains_them_in_r²SCAN+rVV10": {"volume_per_cation_site_A3": 34.21, "density_g_per_cm3": 8.29, "by_element": {"Hf": {"coordination": 6.6, "bond_A": 2.136, "bader_charge_e": 2.71, "mean_born_charge_e": 5.26, "shift_against_O_pm_per_MV_per_cm": 0.96, "shift_against_O_pm_per_percent_of_strain": -1.11}, "Zr": {"coordination": 6.5, "bond_A": 2.156, "bader_charge_e": 2.66, "mean_born_charge_e": 5.32, "shift_against_O_pm_per_MV_per_cm": 0.93, "shift_against_O_pm_per_percent_of_strain": -1.12}, "O": {"coordination": 3.4, "bond_A": 2.142, "bader_charge_e": -1.35, "mean_born_charge_e": -2.67}, "Se": {"coordination": 3.9, "bond_A": 2.608, "bader_charge_e": -1.03, "mean_born_charge_e": -1.78, "shift_against_O_pm_per_MV_per_cm": -0.57, "shift_against_O_pm_per_percent_of_strain": 0.86}}, "largest_shear_stress_that_the_held_shape_leaves_GPa": 0.9, "anions'_mean_polar_shift_A": 0.344, "vacancies'_and_guest_anions'_sites": [{"what": "Se", "bonded_sites": ["Hf", "Zr", "Zr"]}, {"what": "Se", "bonded_sites": ["Hf", "Zr", "Zr"]}], "effective_polar_frequency_per_cm": 290, "ions'_part_of_the_permittivity_33": {"linear": 23.0, "between fields of ±1 MV/cm": 23.0}, "with_the_ions_clamped": {"e33_C_per_m2": 0.55, "C33_GPa": 403}, "ions'_part_of_e33_C_per_m2": {"linear": -2.22, "between strains of ±0.5%": -2.22}}}, "tetragonal (P4₂/nmc)": {"mean_static_permittivity": {"r²SCAN+rVV10": 31.3, "r²SCAN": 41.8, "PBEsol": 47.9, "LDA": 31.3, "HSE06": 29.2}, "static_permittivity's_principal_values": {"r²SCAN+rVV10": [20.0, 34.7, 39.2], "r²SCAN": [20.1, 31.5, 73.9], "PBEsol": [21.8, 37.1, 84.8], "LDA": [20.8, 35.4, 37.7], "HSE06": [19.7, 32.4, 35.6]}, "mean_optical_permittivity": {"r²SCAN+rVV10": 5.11, "r²SCAN": 5.06, "PBEsol": 5.58, "LDA": 5.61, "HSE06": 4.72}, "Hill_bulk_and_shear_moduli_GPa": {"r²SCAN+rVV10": [193, 64]}, "gap_eV": {"r²SCAN+rVV10": 2.95, "r²SCAN": 2.98, "PBEsol": 2.46, "LDA": 2.37, "HSE06": 3.73}, "lattice_constants_A": {"r²SCAN+rVV10": [5.276, 5.142, 5.119], "r²SCAN": [5.311, 5.154, 5.132], "PBEsol": [5.263, 5.136, 5.113], "LDA": [5.201, 5.097, 5.074], "HSE06": [5.308, 5.149, 5.13]}, "share_of_Hf_and_Zr_with_eight_bonds_of_those_that_vacancies_allow": {"r²SCAN+rVV10": 0.41, "r²SCAN": 0.31, "PBEsol": 0.38, "LDA": 0.47, "HSE06": 0.19}, "what_explains_them_in_r²SCAN+rVV10": {"volume_per_cation_site_A3": 34.72, "density_g_per_cm3": 8.168, "by_element": {"Hf": {"coordination": 6.2, "bond_A": 2.12, "bader_charge_e": 2.7, "mean_born_charge_e": 5.23, "shift_against_O_pm_per_MV_per_cm": 1.19}, "Zr": {"coordination": 6.3, "bond_A": 2.153, "bader_charge_e": 2.67, "mean_born_charge_e": 5.36, "shift_against_O_pm_per_MV_per_cm": 1.5}, "O": {"coordination": 3.2, "bond_A": 2.136, "bader_charge_e": -1.35, "mean_born_charge_e": -2.68}, "Se": {"coordination": 3.9, "bond_A": 2.641, "bader_charge_e": -1.05, "mean_born_charge_e": -1.67, "shift_against_O_pm_per_MV_per_cm": -0.53}}, "largest_shear_stress_that_the_held_shape_leaves_GPa": 1.4, "anions'_mean_tetragonal_shift_along_a_b_c_A": [0.34, 0.01, 0.0], "vacancies'_and_guest_anions'_sites": [{"what": "Se", "bonded_sites": ["Hf", "Hf", "Hf", "Zr"]}, {"what": "Se", "bonded_sites": ["Hf", "Zr", "Zr", "Zr"]}], "effective_polar_frequency_per_cm": 251, "ions'_part_of_the_permittivity_33": {"linear": 32.3, "between fields of ±1 MV/cm": 32.8}}}, "monoclinic (P2₁/c)": {"mean_static_permittivity": {"r²SCAN+rVV10": 20.2, "r²SCAN": 20.7, "PBEsol": 21.3, "LDA": 20.1, "HSE06": 19.8}, "static_permittivity's_principal_values": {"r²SCAN+rVV10": [16.4, 21.4, 22.7], "r²SCAN": [16.8, 22.1, 23.2], "PBEsol": [17.1, 22.7, 24.0], "LDA": [16.2, 21.5, 22.7], "HSE06": [16.4, 21.0, 22.1]}, "mean_optical_permittivity": {"r²SCAN+rVV10": 5.08, "r²SCAN": 5.04, "PBEsol": 5.54, "LDA": 5.56, "HSE06": 4.69}, "Hill_bulk_and_shear_moduli_GPa": {"r²SCAN+rVV10": [181, 94]}, "gap_eV": {"r²SCAN+rVV10": 2.53, "r²SCAN": 2.52, "PBEsol": 2.05, "LDA": 2.0, "HSE06": 3.26}, "lattice_constants_A": {"r²SCAN+rVV10": [5.242, 5.143, 5.267], "r²SCAN": [5.274, 5.166, 5.269], "PBEsol": [5.25, 5.144, 5.253], "LDA": [5.197, 5.1, 5.215], "HSE06": [5.276, 5.172, 5.252]}, "what_explains_them_in_r²SCAN+rVV10": {"angles_deg": [90.0, 90.0, 98.9], "volume_per_cation_site_A3": 35.07, "density_g_per_cm3": 8.087, "by_element": {"Hf": {"coordination": 6.7, "bond_A": 2.137, "bader_charge_e": 2.71, "mean_born_charge_e": 5.24, "shift_against_O_pm_per_MV_per_cm": 0.55}, "Zr": {"coordination": 6.5, "bond_A": 2.152, "bader_charge_e": 2.65, "mean_born_charge_e": 5.24, "shift_against_O_pm_per_MV_per_cm": 0.6}, "O": {"coordination": 3.4, "bond_A": 2.142, "bader_charge_e": -1.35, "mean_born_charge_e": -2.65}, "Se": {"coordination": 4.1, "bond_A": 2.639, "bader_charge_e": -1.03, "mean_born_charge_e": -1.81, "shift_against_O_pm_per_MV_per_cm": -0.18}}, "vacancies'_and_guest_anions'_sites": [{"what": "Se", "bonded_sites": ["Zr", "Zr", "Zr"]}, {"what": "Se", "bonded_sites": ["Hf", "Zr", "Zr"]}], "effective_polar_frequency_per_cm": 330, "ions'_part_of_the_permittivity_33": {"linear": 16.2, "between fields of ±1 MV/cm": 16.2}}}}, "changes": {"from": "Hf0.5Zr0.5O2, stress-free", "the polar phase's mean static permittivity": {"r²SCAN+rVV10": 2.3, "r²SCAN": 2.5, "PBEsol": 2.5, "LDA": 2.3, "HSE06": 2.4, "methods_agree_on_the_sign": "yes"}, "the polar phase's e33, in C/m²": {"r²SCAN+rVV10": -0.15, "r²SCAN": -0.15, "PBEsol": -0.18, "LDA": -0.22, "HSE06": -0.13, "methods_agree_on_the_sign": "yes"}, "the polar phase's d33 with its plane clamped, in pm/V": {"r²SCAN+rVV10": -1.19, "r²SCAN": -1.16, "PBEsol": -1.48, "LDA": -1.55, "HSE06": -1.01, "methods_agree_on_the_sign": "yes"}, "the tetragonal phase's mean static permittivity": {"r²SCAN+rVV10": -28.9, "r²SCAN": -35.5, "PBEsol": -15.5, "LDA": -14.9, "HSE06": -33.7, "methods_agree_on_the_sign": "yes"}, "the monoclinic phase's mean static permittivity": {"r²SCAN+rVV10": 1.7, "r²SCAN": 1.9, "PBEsol": 1.9, "LDA": 1.6, "HSE06": 1.7, "methods_agree_on_the_sign": "yes"}}, "r²SCAN+rVV10_structure_of_the_polar_phase": {"cell_A": [[10.578, 0.0, 0.0], [0.0, 10.173, 0.0], [0.0, 0.0, 10.173]], "fractional_positions": {"Hf": "0.9826 0.9932 0.9962; 0.9848 0.9941 0.4983; 0.0085 0.7568 0.2457; 0.9859 0.4897 0.5010; 0.0158 0.2597 0.7483; 0.7377 0.7603 0.5024; 0.7350 0.2590 0.4981; 0.5182 0.7588 0.7548; 0.5232 0.7551 0.2512; 0.4829 0.4944 0.9934; 0.4852 0.4959 0.5019; 0.5196 0.2585 0.7489; 0.2612 0.9269 0.2509; 0.2323 0.7524 0.9912; 0.2323 0.7545 0.5101; 0.2296 0.2547 0.9980", "Zr": "0.0151 0.7616 0.7480; 0.9853 0.4932 0.9959; 0.9961 0.2679 0.2443; 0.7677 0.9942 0.7494; 0.7628 0.9952 0.2514; 0.7357 0.7601 0.9994; 0.7656 0.4929 0.7459; 0.7691 0.4995 0.2501; 0.7342 0.2596 0.9927; 0.4828 0.9951 0.9985; 0.4877 0.9832 0.5189; 0.5244 0.2954 0.2442; 0.2690 0.9949 0.7590; 0.2673 0.4883 0.7533; 0.2629 0.4924 0.2472; 0.2394 0.2627 0.5118", "O": "0.8679 0.8585 0.8739; 0.8844 0.8576 0.6223; 0.8678 0.8562 0.3736; 0.8839 0.8614 0.1250; 0.9342 0.5922 0.8153; 0.8184 0.5886 0.5656; 0.9386 0.5897 0.3190; 0.8207 0.5968 0.0724; 0.8685 0.3582 0.8690; 0.8843 0.3536 0.6212; 0.8677 0.3625 0.3755; 0.8762 0.3619 0.1182; 0.9367 0.0884 0.8120; 0.8168 0.0885 0.5616; 0.9358 0.0901 0.3168; 0.8127 0.0900 0.0653; 0.6186 0.8967 0.8773; 0.6352 0.8904 0.6317; 0.6245 0.8872 0.3870; 0.6382 0.8863 0.1264; 0.6846 0.6613 0.8184; 0.5686 0.6616 0.5703; 0.6885 0.6644 0.3192; 0.5670 0.6582 0.0677; 0.6174 0.3984 0.8705; 0.6327 0.3929 0.6222; 0.6246 0.4085 0.3778; 0.6352 0.4052 0.1198; 0.6916 0.1676 0.8060; 0.5694 0.1605 0.5621; 0.6974 0.1801 0.3101; 0.5633 0.1758 0.0378; 0.3722 0.8487 0.8762; 0.3801 0.8492 0.6325; 0.3744 0.8332 0.3878; 0.3769 0.8306 0.1223; 0.4355 0.5877 0.8149; 0.3164 0.5860 0.5659; 0.4400 0.5847 0.3106; 0.3108 0.5824 0.0550; 0.3687 0.3500 0.8742; 0.3866 0.3569 0.6273; 0.3745 0.3620 0.3793; 0.3836 0.3613 0.1208; 0.4478 0.0794 0.7942; 0.3190 0.0876 0.5637; 0.3066 0.0723 0.0062; 0.1167 0.8944 0.8740; 0.1348 0.8974 0.6256; 0.1125 0.8838 0.3786; 0.1269 0.8886 0.1184; 0.1849 0.6612 0.8118; 0.0665 0.6598 0.5665; 0.1899 0.6699 0.3069; 0.0638 0.6621 0.0637; 0.1189 0.3941 0.8744; 0.1314 0.3983 0.6271; 0.1175 0.3975 0.3764; 0.1251 0.4013 0.1233; 0.1864 0.1706 0.8011; 0.0668 0.1633 0.5627; 0.0539 0.1696 0.0441", "Se": "0.4674 0.0588 0.2697; 0.2107 0.1645 0.2735"}}, "notes_on_the_results": {"doubts": ["In every method the tetragonal cell has distorted with the cell's own period, and only 19 to 47% of the Hf and Zr that could have eight bonds keep them. That can halve its permittivity.", "The methods disagree widely on the tetragonal phase's mean static permittivity: from 29.2 to 47.9."]}, "run_times": ["one phase's search with PET-MAD, and its r²SCAN+rVV10 relaxations in our DFT code, 6 runs (96 atoms): 819 to 6,263 s each on 8 vCPUs (AMD EPYC, Intel Xeon).", "r²SCAN+rVV10 relaxations and responses to fields and strains, for 3 phases, in our DFT code (96 atoms): 9,931 s on 16 vCPUs (Intel Xeon).", "the phases relaxed again in r²SCAN, in our DFT code, with steps from PET-MAD (96 atoms): 345 s on 8 vCPUs (Intel Xeon).", "r²SCAN relaxations and responses to fields and strains, for 3 phases, in our DFT code (96 atoms): 2,898 s on 16 vCPUs (Intel Xeon).", "the phases relaxed again in PBEsol, in our DFT code, with steps from PET-MAD (96 atoms): 214 s on 8 vCPUs (Intel Xeon).", "PBEsol relaxations and responses to fields and strains, for 3 phases, in our DFT code (96 atoms): 1,299 s on 16 vCPUs (AMD EPYC).", "the phases relaxed again in LDA, in our DFT code, with steps from PET-MAD (96 atoms): 259 s on 8 vCPUs (Intel Xeon).", "LDA relaxations and responses to fields and strains, for 3 phases, in our DFT code (96 atoms): 1,227 s on 16 vCPUs (AMD EPYC).", "HSE06 relaxations and responses to fields and strains, for 3 phases, in our DFT code (96 atoms): 508 s on one H100."]}